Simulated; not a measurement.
{"formula": "C14H12CuN8S2", "space_group": "C2/c", "property": "band gap", "method": {"name": "HSE06, without phonons or spin–orbit coupling", "program": "dft", "known_error": "In our tests on 44 magnetic insulators of 3d metals, HSE06 missed the measured gap, mostly an edge of absorption, by 0.7 eV on average, and was usually too wide."}, "notes": ["Excitations within a partly filled d shell can absorb light far below this gap.", "Coordinates of k are in the reciprocal axes of the conventional cell.", "The remaining notes are on the crystal's structure and ground state.", "r²SCAN+rVV10 can choose the wrong magnetic order, or give one to a crystal that really has none."], "caution": "The crystal's structure or ground state is in some doubt; see the notes after the results.", "values": {"band_gap_eV": 3.25, "gap_type": "direct", "valence_top_at": "zone-boundary point k = (0.5, 0.5, −0.5)", "conduction_bottom_at": "zone-boundary point k = (0.5, 0.5, −0.5)", "least_direct_gap_eV": 3.25, "sizes_of_the_largest_moments_within_atomic_spheres_μB": {"Cu": 0.76}}, "structure": {"cell": {"a": 22.7, "b": 9.165, "c": 7.733, "beta": 102.2}, "sites": [["Cu", "4c", 0.25, 0.25, 0], ["C", "8f", 0.0233, 0.1373, 0.4757], ["C", "8f", 0.031, 0.1249, 0.9689], ["C", "8f", 0.0501, 0.285, 0.4581], ["C", "8f", 0.0541, 0.0117, 0.4442], ["C", "8f", 0.1423, 0.436, 0.8372], ["C", "8f", 0.1441, 0.2408, 0.691], ["C", "8f", 0.2142, 0.0603, 0.3616], ["N", "8f", 0.094, 0.4452, 0.7083], ["N", "8f", 0.0961, 0.3197, 0.6165], ["N", "8f", 0.1743, 0.3116, 0.8322], ["N", "8f", 0.2362, 0.0488, 0.9243], ["H", "8f", 0.0166, 0.3716, 0.4459], ["H", "8f", 0.0551, 0.2227, 0.9452], ["H", "8f", 0.0716, 0.2889, 0.3443], ["H", "8f", 0.0959, 0.0211, 0.3977], ["H", "8f", 0.1559, 0.4807, 0.4356], ["H", "8f", 0.1562, 0.137, 0.6434], ["S", "8f", 0.1841, 0.2104, 0.275]], "relaxed_in": "r²SCAN+rVV10", "starting_structure": "a measured one from the Crystallography Open Database"}, "ground_state": {"method": "r²SCAN+rVV10", "program": "dft", "energy_above_hull_meV_per_atom": 243, "band_gap_eV": 1.34, "magnetic_order": "antiferromagnetic", "kind_of_order_is_decided_in_this_method": false}, "notes_on_the_results": {"notes": ["The conduction bands are as low at the zone-boundary point k = (0.5, 0.5, 0), to within 0.01 eV.", "The remaining notes are on the crystal's structure and ground state.", "The magnetic order is undecided, since the lowest states are too close to rank with confidence."]}, "run_times": {"this_property": ["HSE06 single point with band energies (74 atoms, 9 k-points, bands at 7 k-points, spin-polarised): 69 s on 32 vCPUs (AMD EPYC)."]}}